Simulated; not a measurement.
{"material": "amorphous In₂O₃", "defect": "interstitial N", "method": "These results are calculated by density functional theory, in the hybrid HSE06 unless a key names another functional. The film is modelled by 6 periodic cells, with no surface, which were chosen from 8 for a low energy and a wide gap. First the learned potential PET-MAD-S 1.6 quenched them from the melt at about 60 K/ps, with springs to keep hot anions from pairing. r²SCAN then aged each by keeping whichever of over 100 local disturbances lowered it, and r²SCAN+rVV10 relaxed it to zero stress. Plain r²SCAN then relaxed its atoms once more. Each site is a random hollow of a cell. The film only relaxes about the defect, and isn't melted or annealed with it, so an impurity that was there during growth may be bonded otherwise. The search can move the defect by a bond or more, and to another place at each charge. Our plane-wave PAW DFT code relaxed each charge at fixed volume and spin, first in r²SCAN (500 eV) from distorted starts and from the neighbouring charges' structures, and then in HSE06 (450 eV) from the best of those, at the k-point (¼, ¼, ¼), with Γ too for the band edges. Spin–orbit coupling and zero-point motion are left out. Charged cells have Kumagai and Oba's correction, and vertical levels that of Gake et al., both in our own code, with the film's dielectric constants from perturbation theory in r²SCAN, at Γ in one to three of its cells.", "known_error": "In our tests, mostly on vacancies, H and main-group guests in oxides and nitrides, a site's thermodynamic level in HSE06 moved by 0.05 eV in VASP at the same structures (root mean square), by 0.2 in a cell four times as large, and by 0.2 with 60% more starts, which moved a mean of six sites by 0.1. Most hardly moved, and a few by 1 eV or more. Those starts moved HSE06's vertical levels by 0.4 eV, and formation energies in both HSE06 and r²SCAN by 0.2, apart from two sites in Si₃N₄. Where we compared them, HSE06's gaps of such cells lay from about 1.5 eV under measured ones (SiO₂ and AlN) to about 1 over (Nb₂O₅), so whether a level near an edge is in a real film's gap isn't settled.", "check_against_measurements": "In HSE06, eleven vertical levels in amorphous oxides were 0.9 eV from measured absorption, photoemission and detrapping energies (root mean square), which misses our bar of 0.6, though an absorption also has the attraction that these leave out. The error in a change was 1.2 eV, against 2.1 for predicting none. HSE06's thermodynamic levels in two silicate glasses failed against redox potentials in melts: under 80% of pairs were in order, and changes were worse than predicting none. A melt compensates each charge and these cells don't, and the errors follow the defect's charge, by about 1 eV for each unit.", "definitions": "A level is the Fermi level at which two relaxed charges are equal in energy, whatever barrier lies between them. A vertical level keeps the atoms of its first charge, and has no attraction between electron and hole. Each method's edges are its own highest filled and lowest empty levels of the same cell with nothing added. They can be tail states, and they and the film's own traps can lie on the miscoordinated atoms that a fast quench leaves. U is the level at which a charge gains an electron less that at which it loses one. It is given only at sites where every carrier is on or beside the defect, so its mean needn't be the difference of the mean levels. A carrier counts as spread if under about half of it lies in a sphere of 15 atoms' volume. So small a cell can't hold a shallow, hydrogen-like state. A state with no unpaired electron is spin-restricted. Each method has its own state of each charge, which is the lowest that it found, except that one with a spread carrier has to be 0.7 eV lower to count, and one with a carrier trapped elsewhere 0.5 eV. Charges that weren't tried can be lower, as the film itself can trap further carriers. A bond is any contact within 0.45 Å of the covalent radii's sum that no third atom bridges at over 80°. Formation energies have the Fermi level at the method's own valence edge, and exchange atoms with N₂ molecules. They leave out what the glass itself gained, where undoing the defect shows a gain. An atom's spin or share is that in its Voronoi cell.", "charges_tried": ["+1", "0", "−1", "−2", "−3"], "site": "4 of 6", "place_angstrom": [0.41, 8.03, 4.51], "the_host_cells_atoms_by_number_of_bonds_in_r2scan": {"In": {"5": 16, "6": 25, "7": 1}, "O": {"3": 15, "4": 48}}, "structure_before_relaxing_made_from_the_r2scan_host": {"lattice_angstrom": [[11.065, -0.025, -0.082], [-0.024, 11.405, -0.085], [-0.082, -0.088, 11.053]], "positions_angstrom": {"In1": [8.84, 1.53, 5.08], "In2": [5.05, 3.74, 8.71], "In3": [10.46, 8.5, 9.75], "In4": [7.04, 4.01, 0.15], "In5": [0.55, 2.25, 2.66], "In6": [8.77, 4.31, 2.78], "In7": [9.03, 1.55, -0.04], "In8": [5.13, 9.48, 7.34], "In9": [0.95, 8.67, 1.76], "In10": [2.78, 7.56, 5.02], "In11": [10.3, 5.1, -0.12], "In12": [3.5, 0.3, 2.47], "In13": [4.04, 6.33, 2.35], "In14": [6.45, 11.08, 4.79], "In15": [0.79, 10.84, 4.86], "In16": [10.57, 0.5, 8.07], "In17": [8.68, 9.42, 6.64], "In18": [0.68, 5.56, 2.95], "In19": [6.05, 3.69, 5.42], "In20": [9.14, 5.66, 5.47], "In21": [1.12, 0.3, 11.08], "In22": [3.44, 1.23, 5.98], "In23": [7.94, 6.73, 8.48], "In24": [7.13, 9.77, 10.16], "In25": [9.36, 10.49, 2.14], "In26": [3.61, 3.4, 1.03], "In27": [8.83, 3.24, 8.22], "In28": [1.51, 9.59, 7.67], "In29": [0.26, 3.2, 5.63], "In30": [6.09, 9.17, 1.9], "In31": [4.16, 6.69, 7.74], "In32": [2.34, 1.89, 8.66], "In33": [6.37, 7.32, 4.93], "In34": [6.74, 1.19, 2.37], "In35": [3.03, 4.42, 5.59], "In36": [4.85, 0.81, 10.42], "In37": [8.91, 7.4, 1.44], "In38": [6.61, 1.07, 7.85], "In39": [2.28, 6.29, -0.33], "In40": [5.52, 6.6, 10.56], "In41": [0.46, 5.95, 7.73], "In42": [3.27, 9.35, 10.58], "O43": [2.46, 5.11, 1.43], "O44": [6.79, 9.26, 5.71], "O45": [5.92, 10.83, 8.83], "O46": [1.77, 0.32, 7.19], "O47": [2.2, 1.81, 1.49], "O48": [1.46, 8.16, 10.7], "O49": [3.85, 5.66, 9.51], "O50": [8.24, 0.14, 3.56], "O51": [5.25, 4.88, 1.05], "O52": [11.07, 9.81, 3.15], "O53": [3.38, 8.84, 8.47], "O54": [11.06, 6.64, 1.18], "O55": [1.44, 3.82, 3.94], "O56": [8.21, 5.45, 1.16], "O57": [10.47, 10.43, 6.42], "O58": [7.01, 3.02, 7.22], "O59": [8.24, 7.32, 6.39], "O60": [6.63, 5.13, 9.47], "O61": [3.58, 2.87, 10.08], "O62": [9.71, 6.15, 3.46], "O63": [7.8, 11.31, 0.62], "O64": [2.48, 11.9, 4.15], "O65": [3.86, 5.81, 4.33], "O66": [0.76, 5.15, 9.63], "O67": [1.99, 7.34, 3.07], "O68": [10.56, 0.79, 1.21], "O69": [7.02, 8.07, 0.27], "O70": [0.31, 10.41, 9.38], "O71": [11.19, 5.28, 5.73], "O72": [10.65, 3.9, 1.74], "O73": [10.04, 2.18, 6.87], "O74": [2.97, 0.06, 9.98], "O75": [0.15, 7.96, 7.95], "O76": [4.93, 11.21, 6.18], "O77": [8.68, 1.02, 8.98], "O78": [7.92, 2.69, 1.58], "O79": [5.33, 7.76, 3.17], "O80": [5.12, 10.16, 11.28], "O81": [4.01, 7.57, 0.57], "O82": [4.88, 1.68, 1.44], "O83": [0.49, 1.75, 9.63], "O84": [9.27, 5.19, 7.66], "O85": [5.41, 10.93, 2.96], "O86": [4.22, 2.85, 4.88], "O87": [8.98, 3.46, 10.27], "O88": [7.91, 0.17, 6.43], "O89": [4.85, 4.81, 6.9], "O90": [4.44, 1.85, 7.85], "O91": [9.27, 6.75, 10.09], "O92": [8.03, 8.84, 2.69], "O93": [10.06, 9.13, 0.68], "O94": [2.37, 6.24, 6.73], "O95": [9.25, 3.55, 4.64], "O96": [10.9, 1.33, 4.36], "O97": [4.63, 7.86, 6.05], "O98": [5.95, 7.7, 8.6], "O99": [6.3, 2.27, 9.95], "O100": [6.77, 1.96, 4.41], "O101": [7.1, 5.35, 4.65], "O102": [8.53, 9.07, 8.74], "O103": [2.01, 3.03, 6.82], "O104": [2.29, 10.34, 1.26], "O105": [1.96, 9.29, 5.66], "N106": [0.41, 8.03, 4.51]}}, "gap_in_hse06_ev": 2.11, "gap_in_r2scan_ev": 1.12, "levels": [{"charges": "+1/0", "above_valence_edge_in_hse06_ev": 2.75, "below_conduction_edge_in_hse06_ev": -0.64, "above_valence_edge_in_r2scan_ev": 1.95, "notes_on_hse06": ["Here it lies above the conduction edge, so charge 0 is at best metastable."]}, {"charges": "0/−1", "above_valence_edge_in_hse06_ev": 2.61, "below_conduction_edge_in_hse06_ev": -0.5, "above_valence_edge_in_r2scan_ev": 1.95, "notes_on_hse06": ["Here it lies above the conduction edge, so charge −1 is at best metastable."]}, {"charges": "−1/−2", "above_valence_edge_in_hse06_ev": 2.97, "below_conduction_edge_in_hse06_ev": -0.85, "above_valence_edge_in_r2scan_ev": 2.13, "notes_on_hse06": ["Here it lies above the conduction edge, so charge −2 is at best metastable."]}, {"charges": "−2/−3", "above_valence_edge_in_hse06_ev": 2.35, "below_conduction_edge_in_hse06_ev": -0.23, "above_valence_edge_in_r2scan_ev": 1.65, "notes_on_hse06": ["Here it lies above the conduction edge, so charge −3 is at best metastable."]}, {"charges": "+1/−1", "above_valence_edge_in_hse06_ev": 2.68, "below_conduction_edge_in_hse06_ev": -0.57, "above_valence_edge_in_r2scan_ev": 1.95, "notes_on_hse06": ["Here it lies above the conduction edge, so charge −1 is at best metastable."]}, {"charges": "−1/−3", "above_valence_edge_in_hse06_ev": 2.66, "below_conduction_edge_in_hse06_ev": -0.54, "above_valence_edge_in_r2scan_ev": 1.89, "notes_on_hse06": ["Here it lies above the conduction edge, so charge −3 is at best metastable."]}], "vertical_levels": [{"from_charge": "0", "to_charge": "+1", "above_valence_edge_in_hse06_ev": 0.8, "below_conduction_edge_in_hse06_ev": 1.31}, {"from_charge": "−1", "to_charge": "0", "above_valence_edge_in_hse06_ev": 0.73, "below_conduction_edge_in_hse06_ev": 1.38}, {"from_charge": "−3", "to_charge": "−2", "above_valence_edge_in_hse06_ev": 0.73, "below_conduction_edge_in_hse06_ev": 1.38}], "u_by_charge_in_hse06_ev": {"0": -0.14, "−1": 0.35, "−2": -0.62}, "gained_by_the_glass_itself_in_r2scan_ev": 0.27, "states_in_hse06": [{"charge": "+1", "unpaired_electrons": 0, "carriers": "on or beside the defect", "lowest_of_the_charges_tried_at_fermi_levels": "throughout the gap", "formation_energy_in_hse06_ev": 0.14, "formation_energy_in_r2scan_ev": 0.75, "correction_included_in_hse06_ev": 0.24, "bonds_of_the_added_N": "O at 1.41, O at 1.44, In at 2.27 Å", "new_bonds_between_anions": ["O71–N106 at 1.41 Å", "O94–N106 at 1.44 Å"], "other_minima": [{"uncorrected_energy_over_this_in_hse06_ev": 0.6, "unpaired_electrons": 2}], "unpaired_electrons_tried_in_either_method": [0, 2], "starts": {"HSE06": 2, "r²SCAN": 26}, "largest_force_ev_per_angstrom": 0.023, "relaxed_positions_of_atoms_that_moved_over_0.15_angstrom": {"In1": [8.82, 1.75, 5.21], "In2": [4.84, 3.75, 8.7], "In3": [10.48, 8.6, 9.98], "In6": [8.58, 4.25, 2.82], "In7": [8.69, 1.54, 0.04], "In8": [5.31, 9.24, 7.47], "In9": [0.74, 8.66, 1.93], "In10": [3.2, 8.01, 4.56], "In11": [10.14, 5.21, 0.09], "In12": [3.45, 0.24, 2.3], "In13": [4.18, 6.3, 2.18], "In14": [6.81, 10.51, 4.68], "In16": [10.41, 0.21, 8.18], "In17": [8.91, 9.29, 6.67], "In18": [0.92, 5.53, 3.01], "In19": [6.16, 3.84, 5.7], "In22": [3.74, 0.94, 5.87], "In23": [7.85, 6.39, 8.2], "In24": [7.41, 9.57, 10.11], "In25": [9.19, 10.71, 2.18], "In26": [3.47, 3.37, 0.82], "In27": [8.99, 2.97, 8.31], "In28": [1.73, 9.53, 7.57], "In29": [0.47, 3.1, 5.67], "In30": [5.93, 9.44, 1.91], "In31": [3.31, 6.52, 7.39], "In32": [2.41, 1.71, 8.5], "In33": [6.25, 6.99, 4.8], "In34": [6.29, 1.74, 2.93], "In35": [3.35, 4.06, 5.04], "In36": [5.01, 0.68, 10.53], "In37": [8.59, 7.49, 1.91], "In38": [6.61, 0.83, 7.71], "In40": [5.47, 6.76, 10.31], "In41": [-0.11, 6.11, 8.17], "In42": [3.0, 9.39, 10.62], "O44": [7.04, 8.74, 5.83], "O45": [6.02, 10.75, 9.02], "O46": [2.13, 0.16, 7.08], "O47": [2.06, 1.84, 1.42], "O48": [1.27, 8.01, 10.95], "O49": [3.81, 5.83, 9.25], "O50": [8.05, 0.55, 3.64], "O51": [5.15, 4.96, 0.78], "O52": [10.85, 9.89, 3.24], "O53": [3.55, 8.97, 8.6], "O54": [10.67, 6.75, 1.82], "O55": [1.63, 3.67, 3.86], "O57": [10.76, 10.25, 6.54], "O58": [7.4, 2.6, 6.88], "O59": [9.4, 7.29, 6.86], "O60": [6.51, 5.14, 9.34], "O61": [3.22, 3.13, 9.84], "O62": [8.18, 6.29, 3.74], "O63": [7.67, 11.15, 0.56], "O64": [2.58, 11.82, 4.07], "O65": [4.8, 5.42, 4.03], "O66": [0.61, 5.13, 9.92], "O67": [2.24, 7.38, 2.86], "O68": [10.39, 0.87, 1.16], "O69": [6.89, 8.14, 0.48], "O70": [0.61, 10.21, 9.37], "O71": [11.42, 5.3, 6.03], "O72": [10.57, 4.02, 1.92], "O73": [10.2, 2.0, 6.87], "O74": [3.02, 0.23, 10.06], "O75": [1.47, 7.4, 8.02], "O76": [5.31, 10.95, 6.19], "O78": [7.66, 2.69, 1.53], "O79": [5.05, 8.03, 3.29], "O80": [4.58, 10.36, 11.7], "O81": [3.98, 7.58, 0.41], "O82": [4.75, 1.81, 1.47], "O83": [0.48, 1.58, 9.41], "O84": [9.3, 4.85, 7.63], "O85": [5.42, 11.15, 3.19], "O86": [4.76, 2.46, 4.73], "O88": [8.11, -0.1, 6.34], "O89": [4.51, 4.67, 6.82], "O90": [4.63, 1.78, 7.74], "O91": [9.49, 6.76, 9.67], "O92": [7.76, 9.23, 2.96], "O93": [9.74, 9.08, 0.82], "O94": [2.37, 6.05, 5.44], "O95": [9.7, 3.81, 4.64], "O97": [4.56, 7.69, 6.17], "O98": [6.48, 7.94, 8.77], "O99": [6.12, 2.36, 9.96], "O100": [7.28, 3.16, 4.11], "O101": [7.12, 5.68, 6.21], "O102": [9.01, 9.6, 8.78], "O103": [2.31, 2.83, 6.53], "O104": [1.95, 10.38, 1.23], "O105": [2.06, 9.32, 5.51], "N106": [0.96, 6.19, 5.18]}}, {"charge": "0", "unpaired_electrons": 1, "carriers": "on or beside the defect", "formation_energy_in_hse06_ev": 2.9, "formation_energy_in_r2scan_ev": 2.7, "bonds_of_the_added_N": "O at 1.35, In at 2.12, In at 2.22 Å", "new_bonds_between_anions": ["O71–N106 at 1.35 Å"], "atoms_with_most_spin": [{"atom": "N106", "spin": 0.74}, {"atom": "O71", "spin": 0.19, "from_the_added_atom_angstrom": 1.4, "bonds": "N at 1.35, In at 2.23, In at 2.27 Å"}], "other_minima": [{"uncorrected_energy_over_this_in_hse06_ev": -0.11, "unpaired_electrons": 1, "carriers": "some spread over the cell"}], "unpaired_electrons_tried_in_either_method": [1, 3], "starts": {"HSE06": 2, "r²SCAN": 27}, "largest_force_ev_per_angstrom": 0.04, "relaxed_positions_of_atoms_that_moved_over_0.15_angstrom": {"In1": [8.82, 1.77, 5.2], "In2": [4.87, 3.72, 8.69], "In3": [10.48, 8.6, 9.95], "In6": [8.59, 4.25, 2.83], "In7": [8.69, 1.56, 0.02], "In8": [5.29, 9.28, 7.49], "In9": [0.72, 8.65, 1.91], "In10": [3.17, 7.97, 4.57], "In11": [10.16, 5.22, 0.1], "In12": [3.44, 0.24, 2.28], "In13": [4.2, 6.27, 2.18], "In14": [6.82, 10.52, 4.66], "In16": [10.41, 0.22, 8.18], "In17": [8.91, 9.31, 6.68], "In18": [0.94, 5.57, 3.07], "In19": [6.18, 3.88, 5.63], "In22": [3.74, 0.96, 5.85], "In23": [7.85, 6.4, 8.21], "In24": [7.41, 9.57, 10.11], "In25": [9.18, 10.72, 2.15], "In26": [3.46, 3.37, 0.79], "In27": [8.99, 3.0, 8.27], "In28": [1.73, 9.51, 7.56], "In29": [0.48, 3.06, 5.65], "In30": [5.9, 9.42, 1.9], "In31": [3.32, 6.44, 7.26], "In32": [2.43, 1.69, 8.48], "In33": [6.21, 7.01, 4.78], "In34": [6.29, 1.73, 2.9], "In35": [3.37, 4.11, 5.02], "In36": [5.02, 0.68, 10.51], "In37": [8.57, 7.48, 1.88], "In38": [6.62, 0.84, 7.69], "In39": [2.34, 6.27, -0.48], "In40": [5.45, 6.76, 10.27], "In41": [-0.11, 6.1, 8.14], "In42": [2.99, 9.39, 10.62], "O44": [7.09, 8.75, 5.76], "O45": [6.03, 10.76, 9.02], "O46": [2.14, 0.13, 7.06], "O47": [2.06, 1.84, 1.41], "O48": [1.26, 8.01, 10.93], "O49": [3.8, 5.86, 9.18], "O50": [8.06, 0.55, 3.62], "O51": [5.15, 4.95, 0.72], "O52": [10.83, 9.89, 3.21], "O53": [3.53, 9.04, 8.63], "O54": [10.65, 6.75, 1.82], "O55": [1.63, 3.67, 3.84], "O57": [10.75, 10.27, 6.53], "O58": [7.38, 2.62, 6.86], "O59": [9.39, 7.33, 6.96], "O60": [6.52, 5.15, 9.33], "O61": [3.22, 3.15, 9.81], "O62": [8.08, 6.3, 3.67], "O63": [7.66, 11.18, 0.54], "O64": [2.6, 11.76, 4.06], "O65": [5.02, 5.32, 3.93], "O66": [0.62, 5.13, 9.9], "O67": [2.19, 7.38, 2.83], "O68": [10.38, 0.88, 1.14], "O69": [6.87, 8.13, 0.47], "O70": [0.61, 10.21, 9.36], "O71": [11.63, 5.2, 6.07], "O72": [10.56, 4.03, 1.93], "O73": [10.22, 2.0, 6.87], "O74": [3.02, 0.26, 10.07], "O75": [1.48, 7.37, 7.99], "O76": [5.33, 10.96, 6.18], "O78": [7.66, 2.7, 1.51], "O79": [4.99, 8.02, 3.27], "O80": [4.57, 10.36, 11.69], "O81": [3.97, 7.56, 0.4], "O82": [4.74, 1.8, 1.44], "O83": [0.49, 1.58, 9.4], "O84": [9.3, 4.88, 7.59], "O85": [5.42, 11.15, 3.17], "O86": [4.75, 2.46, 4.69], "O88": [8.11, -0.07, 6.33], "O89": [4.59, 4.59, 6.83], "O90": [4.63, 1.74, 7.77], "O91": [9.5, 6.75, 9.68], "O92": [7.74, 9.23, 2.92], "O93": [9.72, 9.08, 0.79], "O94": [2.75, 6.07, 5.31], "O95": [9.66, 3.76, 4.7], "O97": [4.61, 7.78, 6.19], "O98": [6.48, 7.97, 8.77], "O99": [6.13, 2.37, 9.95], "O100": [7.29, 3.13, 4.07], "O101": [7.11, 5.72, 6.21], "O102": [9.0, 9.64, 8.79], "O103": [2.34, 2.79, 6.5], "O104": [1.94, 10.38, 1.22], "O105": [1.96, 9.24, 5.49], "N106": [0.1, 5.93, 5.1]}}, {"charge": "−1", "unpaired_electrons": 0, "carriers": "on or beside the defect", "formation_energy_in_hse06_ev": 5.51, "formation_energy_in_r2scan_ev": 4.64, "correction_included_in_hse06_ev": -0.01, "bonds_of_the_added_N": "O at 1.49, In at 2.10, In at 2.11, In at 2.23 Å", "new_bonds_between_anions": ["O71–N106 at 1.49 Å"], "other_minima": [{"uncorrected_energy_over_this_in_hse06_ev": 0.14, "unpaired_electrons": 0, "carriers": "some spread over the cell"}], "unpaired_electrons_tried_in_either_method": [0, 2], "starts": {"HSE06": 2, "r²SCAN": 30}, "largest_force_ev_per_angstrom": 0.036, "relaxed_positions_of_atoms_that_moved_over_0.15_angstrom": {"In1": [8.81, 1.77, 5.19], "In3": [10.48, 8.61, 9.94], "In6": [8.58, 4.25, 2.8], "In7": [8.72, 1.55, 0.01], "In8": [5.3, 9.28, 7.53], "In9": [0.74, 8.63, 1.88], "In10": [1.59, 7.53, 5.08], "In11": [10.13, 5.24, 0.01], "In12": [3.47, 0.23, 2.31], "In14": [6.83, 10.51, 4.66], "In16": [10.41, 0.25, 8.17], "In17": [8.93, 9.33, 6.67], "In18": [0.81, 5.44, 2.95], "In19": [6.18, 3.91, 5.58], "In22": [3.76, 0.94, 5.87], "In23": [7.84, 6.41, 8.17], "In24": [7.43, 9.57, 10.1], "In25": [9.23, 10.7, 2.16], "In26": [3.53, 3.4, 0.84], "In27": [8.96, 3.02, 8.25], "In28": [1.79, 9.61, 7.6], "In29": [0.45, 3.13, 5.66], "In30": [5.95, 9.4, 1.91], "In31": [3.49, 6.45, 7.3], "In32": [2.42, 1.76, 8.5], "In33": [6.05, 7.04, 4.85], "In34": [6.33, 1.69, 2.88], "In35": [3.36, 4.06, 5.05], "In36": [5.01, 0.67, 10.5], "In37": [8.55, 7.46, 1.89], "In38": [6.62, 0.84, 7.68], "In40": [5.47, 6.73, 10.38], "In41": [-0.08, 6.13, 8.06], "In42": [3.03, 9.37, 10.67], "O44": [7.15, 8.77, 5.74], "O45": [6.04, 10.77, 9.02], "O46": [2.14, 0.2, 7.08], "O48": [1.28, 8.0, 10.87], "O49": [3.82, 5.89, 9.24], "O50": [8.08, 0.54, 3.61], "O51": [5.14, 4.97, 0.77], "O52": [10.88, 9.84, 3.25], "O53": [3.53, 9.05, 8.68], "O54": [10.62, 6.71, 1.68], "O55": [1.62, 3.65, 3.83], "O57": [10.77, 10.3, 6.52], "O58": [7.36, 2.64, 6.85], "O59": [9.41, 7.35, 6.92], "O60": [6.53, 5.15, 9.35], "O61": [3.25, 3.17, 9.85], "O62": [8.11, 6.24, 3.61], "O63": [7.71, 11.17, 0.53], "O65": [4.99, 5.23, 3.98], "O66": [0.64, 5.18, 9.83], "O68": [10.42, 0.86, 1.14], "O69": [6.93, 8.13, 0.47], "O70": [0.61, 10.24, 9.36], "O71": [11.54, 5.2, 6.04], "O72": [10.55, 3.97, 1.86], "O73": [10.21, 2.02, 6.87], "O74": [3.03, 0.27, 10.07], "O75": [1.49, 7.44, 7.62], "O76": [5.36, 10.97, 6.2], "O78": [7.68, 2.67, 1.5], "O79": [5.24, 7.92, 3.14], "O80": [4.62, 10.36, 11.69], "O82": [4.77, 1.79, 1.45], "O83": [0.5, 1.6, 9.42], "O84": [9.28, 4.9, 7.59], "O85": [5.44, 11.14, 3.17], "O86": [4.75, 2.43, 4.73], "O88": [8.12, -0.04, 6.32], "O89": [4.64, 4.56, 6.87], "O90": [4.62, 1.72, 7.81], "O91": [9.51, 6.78, 9.63], "O92": [7.82, 9.25, 2.9], "O93": [9.8, 9.1, 0.79], "O94": [2.86, 6.0, 5.41], "O95": [9.63, 3.75, 4.66], "O97": [4.74, 7.74, 6.36], "O98": [6.51, 7.97, 8.83], "O99": [6.15, 2.36, 9.97], "O100": [7.28, 3.1, 4.05], "O101": [7.13, 5.75, 6.16], "O102": [9.02, 9.66, 8.78], "O103": [2.3, 2.83, 6.53], "O104": [1.96, 10.37, 1.22], "O105": [2.09, 9.39, 5.52], "N106": [0.09, 6.08, 4.96]}}, {"charge": "−2", "unpaired_electrons": 1, "carriers": "on or beside the defect", "formation_energy_in_hse06_ev": 8.47, "formation_energy_in_r2scan_ev": 6.77, "correction_included_in_hse06_ev": 0.17, "bonds_of_the_added_N": "In at 2.13, In at 2.13, In at 2.16 Å", "atoms_with_most_spin": [{"atom": "N106", "spin": 0.95}], "other_minima": [{"uncorrected_energy_over_this_in_hse06_ev": 0.46, "unpaired_electrons": 1}], "unpaired_electrons_tried_in_either_method": [1], "starts": {"HSE06": 2, "r²SCAN": 30}, "largest_force_ev_per_angstrom": 0.017, "relaxed_positions_of_atoms_that_moved_over_0.15_angstrom": {"In1": [8.87, 1.53, 5.25], "In2": [4.9, 3.69, 8.71], "In3": [10.59, 8.49, 9.83], "In4": [7.08, 4.01, -0.04], "In6": [8.63, 4.18, 2.7], "In8": [5.3, 9.36, 7.51], "In9": [0.73, 8.77, 1.93], "In10": [3.0, 7.8, 4.8], "In11": [10.07, 5.3, -0.37], "In13": [4.58, 5.95, 2.26], "In14": [6.56, 10.51, 4.58], "In16": [10.39, 0.27, 8.28], "In17": [8.91, 9.37, 6.63], "In19": [6.08, 3.96, 5.55], "In22": [3.71, 1.07, 5.82], "In23": [7.88, 6.5, 8.12], "In24": [7.47, 9.55, 10.07], "In25": [9.11, 10.66, 2.15], "In26": [3.51, 3.36, 0.79], "In27": [8.84, 3.06, 8.14], "In28": [1.7, 9.68, 7.67], "In30": [5.7, 8.92, 1.97], "In31": [3.66, 6.66, 7.75], "In32": [2.33, 1.83, 8.51], "In33": [6.02, 7.3, 4.83], "In34": [6.4, 1.86, 2.77], "In36": [5.07, 0.64, 10.56], "In37": [8.4, 7.39, 1.88], "In38": [6.53, 0.89, 7.69], "In39": [2.02, 6.21, -0.2], "In40": [5.55, 6.72, 10.44], "In41": [0.25, 6.13, 7.55], "In42": [3.14, 9.42, 10.73], "O43": [2.7, 5.12, 1.52], "O44": [6.99, 8.88, 5.89], "O45": [6.03, 10.76, 9.03], "O46": [2.12, 0.27, 7.11], "O48": [1.48, 8.18, 11.0], "O49": [3.7, 6.05, 9.65], "O50": [8.01, 0.63, 3.57], "O51": [5.28, 4.77, 0.7], "O52": [10.78, 9.99, 3.26], "O53": [3.51, 8.92, 8.66], "O54": [11.29, 6.28, 0.95], "O56": [8.3, 5.45, 0.97], "O57": [10.68, 10.44, 6.53], "O58": [7.24, 2.64, 6.74], "O59": [9.31, 7.36, 6.69], "O60": [6.52, 5.15, 9.3], "O61": [3.22, 3.2, 9.82], "O62": [9.43, 6.17, 3.36], "O63": [7.9, 11.16, 0.42], "O65": [4.2, 5.92, 4.28], "O66": [0.63, 5.27, 9.45], "O67": [4.78, 8.84, 3.85], "O70": [0.53, 10.37, 9.52], "O72": [10.56, 3.78, 1.96], "O73": [10.16, 2.01, 6.93], "O74": [3.08, 0.2, 10.1], "O75": [0.74, 7.95, 8.28], "O76": [5.23, 11.05, 6.25], "O77": [8.54, 1.07, 8.95], "O78": [7.8, 2.6, 1.38], "O79": [6.45, 6.86, 2.8], "O80": [4.73, 10.35, 11.83], "O81": [4.31, 7.64, 0.88], "O82": [4.81, 1.81, 1.34], "O84": [9.22, 4.96, 7.59], "O85": [5.26, 11.72, 3.48], "O86": [4.41, 2.86, 4.93], "O88": [7.97, -0.08, 6.28], "O89": [4.64, 4.82, 7.01], "O91": [9.21, 6.92, 9.72], "O92": [7.6, 9.34, 2.93], "O93": [9.83, 8.84, 0.94], "O94": [2.25, 6.25, 6.37], "O97": [4.56, 7.81, 6.33], "O98": [6.39, 7.93, 8.74], "O99": [6.16, 2.32, 9.84], "O100": [6.7, 3.75, 3.55], "O101": [7.06, 5.8, 5.88], "O102": [9.03, 9.65, 8.74], "O104": [2.06, 10.43, 1.36], "N106": [1.57, 7.35, 3.29]}}, {"charge": "−3", "unpaired_electrons": 0, "formation_energy_in_hse06_ev": 10.82, "formation_energy_in_r2scan_ev": 8.43, "correction_included_in_hse06_ev": 0.51, "bonds_of_the_added_N": "In at 2.07, In at 2.13, In at 2.15, In at 2.46 Å", "unpaired_electrons_tried_in_either_method": [0], "starts": {"HSE06": 1, "r²SCAN": 14}, "largest_force_ev_per_angstrom": 0.041, "relaxed_positions_of_atoms_that_moved_over_0.15_angstrom": {"In1": [8.89, 1.5, 5.23], "In3": [10.57, 8.5, 9.89], "In6": [8.69, 4.2, 2.72], "In8": [5.29, 9.33, 7.49], "In9": [0.85, 8.66, 1.99], "In10": [2.79, 7.68, 4.89], "In11": [10.0, 5.31, -0.38], "In13": [4.15, 6.22, 2.29], "In14": [6.52, 10.46, 4.57], "In16": [10.39, 0.29, 8.29], "In17": [8.89, 9.37, 6.64], "In18": [0.81, 5.45, 2.81], "In19": [6.07, 3.99, 5.53], "In22": [3.73, 1.04, 5.82], "In23": [7.84, 6.51, 8.12], "In24": [7.46, 9.55, 10.07], "In25": [9.2, 10.61, 2.14], "In26": [3.59, 3.36, 0.78], "In27": [8.8, 3.07, 8.15], "In28": [1.7, 9.69, 7.73], "In30": [5.74, 8.94, 1.95], "In31": [3.71, 6.67, 7.77], "In32": [2.33, 1.82, 8.52], "In33": [5.95, 7.29, 4.78], "In34": [6.46, 1.84, 2.78], "In36": [5.07, 0.64, 10.55], "In37": [8.37, 7.4, 1.91], "In38": [6.54, 0.86, 7.67], "In39": [1.94, 6.21, -0.3], "In41": [0.19, 6.16, 7.56], "In42": [3.18, 9.39, 10.76], "O44": [6.97, 8.85, 5.93], "O45": [6.03, 10.75, 9.03], "O46": [2.12, 0.26, 7.11], "O48": [1.48, 8.17, 10.97], "O49": [3.68, 6.04, 9.66], "O50": [8.05, 0.58, 3.55], "O51": [5.22, 4.89, 0.78], "O52": [10.87, 9.94, 3.26], "O53": [3.51, 8.92, 8.67], "O54": [11.24, 6.3, 0.92], "O56": [8.29, 5.45, 0.98], "O57": [10.65, 10.47, 6.53], "O58": [7.2, 2.66, 6.78], "O59": [9.32, 7.36, 6.7], "O60": [6.51, 5.13, 9.34], "O61": [3.26, 3.18, 9.82], "O62": [9.33, 6.2, 3.38], "O63": [7.96, 11.15, 0.42], "O65": [4.24, 5.82, 4.35], "O66": [0.55, 5.23, 9.41], "O67": [4.92, 9.02, 3.86], "O70": [0.5, 10.39, 9.52], "O72": [10.63, 3.8, 2.0], "O73": [10.14, 2.02, 6.94], "O74": [3.09, 0.18, 10.09], "O75": [0.7, 7.96, 8.32], "O76": [5.22, 11.04, 6.27], "O77": [8.54, 1.07, 8.95], "O78": [7.84, 2.61, 1.39], "O79": [6.27, 6.91, 2.73], "O80": [4.78, 10.4, 11.85], "O81": [4.28, 7.78, 0.78], "O82": [4.88, 1.82, 1.34], "O84": [9.17, 4.96, 7.58], "O85": [5.27, 11.8, 3.55], "O86": [4.41, 2.85, 4.98], "O88": [7.95, -0.07, 6.26], "O89": [4.65, 4.82, 7.04], "O91": [9.17, 6.93, 9.7], "O92": [7.69, 9.3, 2.91], "O93": [9.91, 8.82, 0.96], "O94": [2.23, 6.22, 6.46], "O97": [4.48, 7.83, 6.28], "O98": [6.31, 7.88, 8.73], "O99": [6.16, 2.33, 9.89], "O100": [6.79, 3.7, 3.6], "O101": [7.04, 5.83, 5.87], "O102": [9.01, 9.64, 8.74], "O104": [2.11, 10.42, 1.36], "N106": [2.02, 7.22, 3.03]}}]}